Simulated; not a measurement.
{"formula": "ErTaO4", "space_group": "P2/c", "property": "orbital make-up of the electronic states", "method": {"name": "r²SCAN, with Löwdin's projections of the states", "program": "our DFT code", "known_error": "In our tests on 61 crystals, our DFT code and VASP agreed within 0.05 eV on a centre and 1 point on a share nine times in ten, but another choice of orbitals often changes a share by 10 to 60% of itself, and typically moves a centre by 0.1 eV, or by 0.3 for an early metal's d and 0.7 for a metal's p."}, "notes": ["Our DFT code projects the states on free atoms' orbitals, made orthogonal by Löwdin's method, and our own script averages over energy, so counts and shares are approximate.", "A shell's centre is the mean energy of the middle 80% of its filled states, over all its element's atoms, and its marks are the means around their 10% and 90% points. Its count includes its share of the bonds, so a formally empty shell has one too.", "What a shell has below the lowest energy that is counted, as in the 2s bands of N, O and F, is left out, so its count can be short.", "Energies are from the valence-band top, and states are counted down to −12 eV. A shell may have gaps between its marks, so its centre is a mean and needn't be a level. Weight in a distant band can pull a mark far out, and the centre too.", "The shares of the highest filled and the lowest empty state are means over any states that are degenerate with them. Those within 0.3 eV can differ, since a flatter band nearby can outweigh that state.", "The rest of the states lies in shells that aren't named, such as most elements' outer s, or in no orbital, as between the atoms. Most metals' empty p shells aren't projected on, so their neighbours' counts and shares take in part of that weight.", "The d shell of Er is wide enough to take in part of the neighbours' states, so its weight in the filled states can be too high.", "These states are calculated without spin–orbit coupling, which would split Ta 5d.", "The remaining notes are on the crystal's structure and ground state.", "Er is calculated as trivalent, with its 4f electrons held in the core, so their moment and levels are left out. Its PAW file is pslibrary's, regenerated with an added f projector that was set by agreement with VASP.", "The gap in r²SCAN is usually too narrow, but the 4f levels that are left out, above all Pr's and Tb's, can really lie inside a wide gap, and make the real one narrower still.", "The ground state's values with spin–orbit coupling are our DFT code's without it, plus the changes that VASP finds in r²SCAN, since our DFT code can't add it with our PAW files that hold 4f electrons in the core."], "structure": {"cell": {"a": 5.077, "b": 5.405, "c": 5.265, "beta": 96.34}, "sites": [["Er", "2e", 0, 0.2344, 0.25], ["Ta", "2f", 0.5, 0.6978, 0.25], ["O", "4g", 0.2495, 0.0802, 0.596], ["O", "4g", 0.2655, 0.4375, 0.9913]], "relaxed_in": "r²SCAN", "starting_structure": "a calculated one from the Materials Project"}, "values": {"filled_shells": {"Er 5d": {"electrons_per_atom": 1.1, "centre_eV": -2.91, "lower_mark_eV": -4.5, "upper_mark_eV": -1.0}, "Ta 5d": {"electrons_per_atom": 2.3, "centre_eV": -3.55, "lower_mark_eV": -4.6, "upper_mark_eV": -1.6}, "O 2p": {"electrons_per_atom": 4.9, "centre_eV": -2.2, "lower_mark_eV": -4.3, "upper_mark_eV": -0.5}}, "shares_within_0.3_eV_of_the_valence_band_top_percent": {"O 2p": 96, "Er 5d": 1, "Ta 5d": 1, "the rest": 2}, "shares_within_0.3_eV_of_the_conduction_band_bottom_percent": {"Ta 5d": 74, "O 2p": 13, "Er 5d": 10, "the rest": 4}, "shares_of_the_highest_filled_state_percent": {"O 2p": 97, "Er 5d": 1, "the rest": 2}, "shares_of_the_lowest_empty_state_percent": {"Ta 5d": 74, "Er 5d": 14, "O 2p": 9, "the rest": 3}}, "ground_state": {"method": "r²SCAN", "program": "our DFT code", "energy_above_hull_meV_per_atom": 0, "magnetic_order_without_4f_moments": "none"}, "run_times": {"this_property": ["Our DFT code, r²SCAN single point with density of states (12 atoms, 5×5×5 k-mesh, 1,210-point k-mesh for the density of states): 28 s on 16 vCPUs (AMD EPYC)."]}}